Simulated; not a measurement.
{"what": "The least recoil energy that knocks HfF off a surface, as in sputtering and in the ion step of plasma atomic layer etching", "surface": "a rearranged form of fluorinated monoclinic HfO₂(-111), with F, then modified (O replaced by 2 F: 6 in the cell, or 4.6 per nm²)", "kick": "It's given to the group HfF, led by its Hf, along the outward normal. All its atoms get the same velocity, whereas a real collision usually hits one. Of a recoil of the Hf alone, only 90% would be the motion of the group as a whole, so its threshold could be quite different.", "series": "Other records change the material, its ending, the modifier, its coverage, the kicked atoms or the angle.", "method": "Born–Oppenheimer molecular dynamics in plane-wave PAW DFT, with r²SCAN in VASP, a cutoff of 400 eV and no dipole correction. It has Γ alone, Gaussian smearing of 0.08 eV, whose free energy it follows, and the PAW files F, Hf_pv and O.", "search": "The kicked atoms are given one common velocity, and the rest start still, at 0 K. Velocity Verlet moves them on VASP's forces, with no thermostat and a time step that keeps each move under about 0.1 Å. As bonds stretch, the electrons are solved again from spin-polarised starts, and a lower state is taken. A trial near the threshold then goes back to about where that state became the lower. The energy that it still gains is added to the outward motion of the kicked atoms and their ligands. A trial ends once the leading atom has turned back, or has come clear, with whatever it carries, by 2.5 Å more than the covalent radii's sum and at least 4 Å, or by 0.8 Å less once it's over the whole slab and pulled by under 0.2 eV/Å. One that does neither in 1.6 ps or 700 steps, or that nears the slab's next image, counts as not leaving. One that is clear counts as leaving if it has energy to spare. That is its kinetic energy along the normal, less the binding that remains and the numerical drift of the total energy, of which a hot molecule, or one with atoms that weren't kicked, is charged only its rise's share. The binding comes from the slab and the fragment calculated apart, each neutral and as it stands. Kicks are tried until one that takes it off and one that doesn't lie within 6%. That assumes that a stronger kick never does less, which can fail where the atom runs into others or can take them with it. Where that seemed likely, a weaker kick was tried too.", "limits": "This is one site and one direction, and counts only the first flight. What leaves is taken to be neutral, and the electrons stay in their lowest state that was found. Their total spin is free to change, which a real flight may be too quick for, and would then cost more. There are no vibrations, which would spread the threshold, and no spin–orbit coupling, which would lower it for a heavy open-shell atom. It isn't the ion energy at which sputtering begins, since an ion passes on only part of its energy, and that has to be turned outwards.", "check_against_measurements": "Three thresholds in r²SCAN were checked against electron-beam damage. A threshold's largest part is the energy to free an atom, which was checked by 24 elements' cohesive energies, without zero-point or spin–orbit terms. In r²SCAN those are a mean of 0.36 eV (6%) off, and the differences between elements 0.51 eV (25%), of which 94% have the right sign. The three thresholds meet the marks that were set beforehand, and those differences miss theirs, of 20%. Neither check has a surface of this sort, so it's unchecked.", "slab": "Hf₃₆F₆₀O₄₂, over 131 Å². The slab was cut from the bulk crystal, with 3 trilayers, of which the lowest is held. Some of the top layer's O were each exchanged for two F, at places that were sought with the learned potential PET-MAD and ranked in r²SCAN+rVV10. That layer is an oxyfluoride, with about a quarter of the F below the surface. Its back has the same ending, which is held too. All that, and any count in its name, describes the surface as it was first made. A further search with nothing added, on learned potentials and then in DFT, found a rearranged form, which is the start here. Its energy against the first, in eV a cell, is -1.99 in r²SCAN+rVV10, -4.45 in RPBE and -2.62 in rev-vdW-DF2. Back bonds broken: 9 Hf–O and 16 Hf–F. New ones: 8 Hf–F and 11 Hf–O. Some F has gone into the slab, down to 4.9 Å under its top cation. A real surface needn't have this form. The modified layer is the lowest, in r²SCAN+rVV10 in our DFT code, of those that learned potentials proposed after 12,361 trial structures. A plasma leaves a layer that is less ordered, and often thicker. Its lattice is r²SCAN+rVV10's, from our DFT code. Its free atoms were relaxed in r²SCAN in VASP, to a largest force of 0.04 eV/Å.", "threshold_in_r²SCAN": {"eV": 12.3, "between_eV": [11.94, 12.6], "found": "where the spare energy vanishes, by interpolation", "the_Hf_leaves_just_above_it_as": "HfF₄"}, "the_kicked_atoms": {"about": "In r²SCAN, before the kick. Bonds are judged by distance, up to 1.25 times the covalent radii's sum, but none is counted between a compound's cations, and only one for an H on a non-metal. Bader's charges scatter by about 0.1 e between like atoms.", "kicked_mass_Da": 197.5, "depth_of_the_Hf_under_the_highest_atom_Å": 2.12, "bonds_to_the_rest_Å": {"Hf–F": [2.05, 2.08, 2.09, 2.12, 2.12, 2.14]}, "bonds_within_the_group_Å": {"Hf–F": [1.86]}, "in_the_way": "Going straight, a kicked Hf would pass 1.72 Å from F 118. They're 2.14 Å apart at rest, and their covalent radii sum to 2.32. That atom is carried off too.", "Bader_charges_e": {"the_kicked_Hf": 2.81, "the_whole_group": 2.18, "mean_of_the_atoms_that_hold_it": {"F": -0.72}}, "the_slab's_gap_on_these_k_points_eV": 5.18}, "frozen_removal_energy": {"about": "The energy to take the kicked atoms far away with every atom frozen, theirs and the slab's, as single points on the r²SCAN structure. The slab and the free atoms are each neutral, and each the lowest that a few starting spins led to. The other methods start from r²SCAN's electronic states, and only rVV10 has long-range dispersion. Nothing relaxes, so it's more than a desorption energy.", "eV": {"r²SCAN": 23.38, "r²SCAN+rVV10": 23.68, "PBEsol": 22.49, "RPBE": 20.45, "HSE06": 23.78}, "the_methods": "agree that it costs energy", "spread_eV": 3.34, "spread_%_of_r²SCAN's": 14.3, "moments_in_r²SCAN_μB": {"free HfF": 1, "the slab that is left": 2.99}}, "trials_in_r²SCAN": [{"kick_eV": 10.15, "outcome": "HfF₄ comes clear, but would fall back", "after_fs": 1008, "steps_calculated": 340, "highest_rise_of_the_group's_centre_Å": 6.19, "binding_that_remains_eV": 0.06, "spare_eV": -0.51, "drift_of_the_total_energy_%_of_the_kick": 24.0}, {"kick_eV": 11.32, "outcome": "the Hf turned back", "after_fs": 382, "steps_calculated": 130, "highest_rise_of_the_group's_centre_Å": 4.88, "drift_of_the_total_energy_%_of_the_kick": 7.6}, {"kick_eV": 11.94, "outcome": "HfF₄ comes clear, but would fall back", "after_fs": 742, "steps_calculated": 251, "highest_rise_of_the_group's_centre_Å": 7.04, "binding_that_remains_eV": 0.08, "spare_eV": -0.38, "drift_of_the_total_energy_%_of_the_kick": 13.4}, {"kick_eV": 12.6, "outcome": "HfF₄ leaves", "after_fs": 351, "steps_calculated": 122, "highest_rise_of_the_group's_centre_Å": 5.63, "binding_that_remains_eV": 0.03, "spare_eV": 0.28, "drift_of_the_total_energy_%_of_the_kick": 6.9}, {"kick_eV": 16.78, "outcome": "HfF₄ leaves", "after_fs": 273, "steps_calculated": 105, "highest_rise_of_the_group's_centre_Å": 6.32, "binding_that_remains_eV": 0.06, "spare_eV": 3.14, "drift_of_the_total_energy_%_of_the_kick": 4.3}, {"kick_eV": 17.7, "outcome": "HfF₄ leaves", "after_fs": 259, "steps_calculated": 103, "highest_rise_of_the_group's_centre_Å": 6.31, "binding_that_remains_eV": 0.1, "spare_eV": 3.73, "drift_of_the_total_energy_%_of_the_kick": 4.1}, {"kick_eV": 19.82, "outcome": "HfF₄ leaves", "after_fs": 255, "steps_calculated": 113, "highest_rise_of_the_group's_centre_Å": 6.48, "binding_that_remains_eV": 0.06, "spare_eV": 3.59, "drift_of_the_total_energy_%_of_the_kick": 4.1}, {"kick_eV": 33.03, "outcome": "HfF₄ leaves", "after_fs": 127, "steps_calculated": 80, "highest_rise_of_the_group's_centre_Å": 5.52, "kinetic_energy_along_the_normal_eV": 20.98, "binding_that_remains_eV": 0.14, "spare_eV": 20.47, "drift_of_the_total_energy_%_of_the_kick": 1.5}], "the_slowest_flight_that_left": {"about": "In r²SCAN, after the kick of 12.6 eV. The rise, the kinetic energy and the pull are along the normal, for the centre of mass of the kicked atoms with any ligands that hung on them, less any that have broken away. Their moment is that within the PAW spheres, which hold only part of it.", "columns": ["fs", "rise_Å", "kinetic_energy_eV", "the_cell's_potential_energy_eV", "pull_back_eV_per_Å", "moment_μB"], "rows": [[15.61, 0.53, 10.52, 1.77, 6.55, 0.0], [31.72, 1.01, 7.63, 2.91, 4.94, 0.0], [53.5, 1.56, 5.83, 3.36, 0.94, 0.0], [73.43, 2.04, 6.45, 4.49, -0.76, 0.0], [94.43, 2.55, 5.33, 5.27, 3.72, 0.0], [118.43, 3.05, 3.59, 5.75, 3.15, 0.0], [145.17, 3.5, 2.47, 5.95, 1.26, 0.0], [179.87, 4.01, 1.88, 6.53, 1.61, 0.0], [218.49, 4.52, 1.49, 7.84, 2.87, 0.0], [266.49, 5.01, 0.74, 8.86, 2.73, 0.0], [330.54, 5.51, 0.39, 8.02, 1.58, 0.0]], "hardest_pull_eV_per_Å": 6.64, "at_a_rise_of_Å": 0.61, "as_HfF₄_comes_clear": {"angle_from_the_normal_deg": 32, "kinetic_energy_of_its_sideways_motion_eV": 0.29, "kinetic_energy_of_its_rotation_and_vibration_eV": 0.93, "kinetic_energy_of_the_slab_eV": 2.97, "largest_move_of_an_atom_of_the_slab_Å": 2.84}}, "tests_of_the_method": {"The frozen removal energy in r²SCAN on a shifted 2×2 mesh": {"eV": 23.38, "difference_eV": 0.0, "difference_%": 0.0}}, "structure": {"about": "In Å, with atoms counted from 0.", "cell": [[11.87, 0.0, 0.0], [-4.945, 11.033, 0.0], [0.0, 0.0, 27.2]], "symbols": ["F", "F", "F", "F", "F", "F", "F", "F", "F", "F", "F", "F", "F", "F", "F", "F", "F", "F", "Hf", "Hf", "Hf", "O", "O", "O", "Hf", "Hf", "Hf", "Hf", "Hf", "Hf", "F", "F", "F", "Hf", "Hf", "Hf", "F", "F", "F", "O", "O", "O", "O", "O", "O", "O", "O", "O", "O", "O", "O", "O", "O", "O", "O", "O", "O", "Hf", "Hf", "Hf", "O", "O", "O", "Hf", "Hf", "Hf", "Hf", "Hf", "Hf", "O", "O", "O", "Hf", "Hf", "Hf", "O", "O", "O", "O", "O", "O", "O", "O", "O", "O", "O", "F", "Hf", "Hf", "Hf", "F", "Hf", "Hf", "Hf", "Hf", "Hf", "Hf", "Hf", "Hf", "Hf", "F", "F", "F", "F", "F", "F", "F", "O", "F", "F", "F", "F", "F", "F", "F", "F", "F", "F", "F", "O", "F", "O", "O", "F", "F", "F", "F", "F", "F", "F", "F", "F", "F", "F", "F", "F", "F", "F"], "positions": [[-1.868, 9.308, 2.0], [3.736, 5.632, 2.0], [9.338, 1.95, 2.002], [0.893, 5.012, 2.549], [6.496, 1.331, 2.55], [7.156, 8.689, 2.55], [2.478, 2.904, 2.79], [3.136, 10.257, 2.793], [8.741, 6.584, 2.793], [-0.059, 2.375, 2.91], [6.208, 6.051, 2.912], [0.603, 9.726, 2.913], [7.902, 3.656, 3.112], [2.297, 7.333, 3.113], [-3.308, 11.009, 3.113], [10.588, 0.273, 3.436], [4.982, 3.952, 3.436], [-0.624, 7.63, 3.437], [-1.566, 9.832, 3.786], [9.644, 2.478, 3.787], [4.039, 6.155, 3.787], [4.238, 0.622, 3.831], [-1.368, 4.301, 3.831], [4.898, 7.978, 3.832], [0.721, 3.875, 4.045], [6.986, 7.552, 4.046], [6.326, 0.195, 4.047], [3.796, 2.488, 4.232], [4.457, 9.844, 4.234], [-1.809, 6.166, 4.234], [2.743, 4.551, 4.499], [8.348, 0.873, 4.5], [-2.862, 8.229, 4.502], [1.144, 7.705, 4.713], [6.749, 4.027, 4.713], [0.484, 0.349, 4.714], [1.806, 2.053, 4.871], [8.072, 5.729, 4.874], [2.467, 9.407, 4.875], [5.873, 2.157, 4.941], [0.267, 5.835, 4.941], [6.533, 9.512, 4.942], [-0.677, 2.062, 5.205], [5.588, 5.74, 5.205], [-0.017, 9.419, 5.206], [8.494, 3.226, 5.455], [2.889, 6.904, 5.455], [-2.716, 10.583, 5.456], [4.45, 10.226, 6.184], [3.804, 2.879, 6.178], [-1.804, 6.574, 6.167], [6.603, 0.168, 6.528], [0.987, 3.847, 6.471], [7.249, 7.555, 6.535], [0.872, 7.629, 6.786], [0.209, 0.271, 6.776], [6.465, 3.93, 6.791], [5.511, 1.941, 7.051], [6.13, 9.341, 7.117], [-0.106, 5.634, 7.039], [4.219, 0.41, 7.279], [4.877, 7.751, 7.337], [-1.373, 4.077, 7.268], [0.362, 9.639, 7.367], [5.968, 5.962, 7.28], [-0.313, 2.286, 7.219], [-2.671, 10.844, 7.49], [2.915, 7.151, 7.466], [8.535, 3.494, 7.503], [-1.581, 9.028, 7.553], [9.625, 1.686, 7.518], [4.041, 5.348, 7.56], [8.353, 0.104, 7.786], [2.718, 3.819, 7.782], [-2.9, 7.495, 7.772], [2.447, 9.142, 8.124], [1.715, 1.842, 8.053], [8.031, 5.509, 8.004], [7.241, 1.947, 8.286], [-3.96, 9.352, 8.284], [1.634, 5.61, 8.177], [0.399, 9.996, 9.388], [2.656, -0.039, 9.589], [8.93, 3.649, 9.57], [2.229, 3.737, 9.779], [-3.426, 7.376, 9.76], [0.808, 7.394, 9.766], [2.032, 9.006, 10.244], [7.891, 5.435, 10.16], [1.564, 1.754, 10.156], [6.28, 8.868, 10.44], [5.606, 2.12, 13.9], [5.179, 10.707, 10.62], [-5.685, 8.623, 13.821], [-3.58, 9.357, 10.532], [7.613, 2.053, 10.488], [1.831, 5.634, 10.618], [-1.458, 3.529, 11.257], [5.082, 5.427, 13.038], [-0.718, 10.842, 10.992], [6.795, 5.753, 11.825], [4.429, 2.803, 8.57], [-0.344, 2.53, 9.309], [-1.22, 6.463, 8.549], [-1.512, 8.898, 10.811], [-4.104, 8.522, 12.344], [-0.1, 4.847, 10.307], [3.049, 11.091, 9.868], [-3.612, 3.59, 11.824], [1.323, 5.054, 12.326], [-2.271, 5.503, 11.242], [-1.368, 3.719, 13.109], [0.39, 2.555, 11.615], [6.508, 3.798, 10.063], [0.959, 9.817, 11.767], [-0.258, 11.615, 12.905], [-6.908, 7.417, 12.549], [-7.177, 9.054, 14.863], [-5.561, 6.636, 14.307], [7.184, 11.178, 10.423], [5.001, 3.462, 12.355], [-2.236, 1.608, 11.025], [5.146, 10.3, 8.635], [-4.357, 9.171, 15.02], [3.247, 1.722, 11.23], [2.088, 7.48, 11.677], [-2.583, 10.568, 12.008], [6.038, 6.167, 9.328], [-6.129, 10.246, 12.614], [0.676, 12.304, 10.441], [7.055, 1.571, 12.406], [3.223, 7.175, 9.574], [3.816, 9.267, 11.231], [6.755, 1.354, 15.158], [3.761, 5.417, 11.419], [3.686, 5.452, 14.263], [6.164, 4.077, 14.27], [4.03, 2.332, 14.883]], "held_atoms": [0, 1, 2, 3, 4, 5, 6, 7, 8, 9, 10, 11, 12, 13, 14, 15, 16, 17, 18, 19, 20, 21, 22, 23, 24, 25, 26, 27, 28, 29, 30, 31, 32, 33, 34, 35, 36, 37, 38, 39, 40, 41, 42, 43, 44, 45, 46, 47], "kicked_atoms": [98, 135], "direction_of_the_kick": [0, 0, 1], "moves_of_over_0.2_Å_by_the_end_of_the_trial_at_12.6_eV": {"O 81": [-0.09, 0.23, 0.09], "F 86": [-0.1, 0.2, -0.22], "Hf 88": [-0.15, 0.15, 0.07], "Hf 91": [-0.26, -0.17, 0.79], "Hf 92": [-0.06, -0.12, 0.22], "Hf 93": [0.35, -0.17, 0.38], "Hf 94": [-0.08, -0.03, 0.21], "Hf 98": [1.26, -0.46, 5.78], "F 100": [0.06, 0.41, -0.08], "F 105": [0.03, 0.07, 0.28], "F 106": [-0.17, -0.11, -0.14], "F 108": [-0.25, -0.54, 0.27], "F 109": [-0.39, 0.05, -0.24], "F 111": [-0.06, -0.16, 0.13], "F 115": [-0.02, -0.04, 0.58], "F 116": [2.0, -0.91, 1.52], "F 117": [0.37, -0.54, 0.52], "F 118": [1.33, -0.43, 5.09], "O 119": [-0.07, -0.09, 0.36], "F 120": [2.66, 0.88, 5.38], "F 123": [0.13, 0.11, 0.42], "F 125": [-0.21, -0.01, -0.12], "F 126": [0.04, 0.0, 0.21], "F 128": [-0.12, -0.6, 0.19], "F 129": [0.17, 0.15, 0.73], "F 130": [-1.3, 2.03, 1.51], "F 132": [-0.26, 0.06, 0.27], "F 133": [-0.23, 0.13, 0.9], "F 134": [-0.36, -0.1, -0.16], "F 135": [1.21, 0.57, 4.19], "F 136": [-0.69, -0.05, 5.97], "F 137": [0.1, 0.59, 0.85]}}, "run_times": ["r²SCAN relaxation in VASP (138 atoms): 2,851 s on 32 vCPUs (AMD EPYC).", "single point in VASP (r²SCAN), 12 runs (128 to 138 atoms): 138 to 1,957 s each on 32 vCPUs (AMD EPYC, Intel Xeon).", "single points of a free atom or molecule in VASP, in several spin states (r²SCAN), 9 runs (2 to 10 atoms): 138 to 1,301 s each on 16 vCPUs (AMD EPYC, Intel Xeon).", "a leg of a r²SCAN trajectory in VASP, 34 runs (138 atoms): 421 to 5,162 s each on 32 vCPUs (AMD EPYC, Intel Xeon).", "single points in VASP (r²SCAN, r²SCAN+rVV10, PBEsol, RPBE), 2 runs (136 to 138 atoms): 276 to 3,108 s each on 32 vCPUs (AMD EPYC).", "single points of a free atom or molecule in VASP, in several spin states (r²SCAN, r²SCAN+rVV10, PBEsol, RPBE) (2 atoms): 200 s on 16 vCPUs (AMD EPYC).", "r²SCAN single point in VASP, with Bader's charges by critic2 (138 atoms): 181 s on 32 vCPUs (AMD EPYC).", "single points in VASP (r²SCAN, HSE06), 2 runs (136 to 138 atoms): 1,507 to 5,353 s each on 32 vCPUs (AMD EPYC, Intel Xeon).", "single points of a free atom or molecule in VASP, in several spin states (r²SCAN, HSE06) (2 atoms): 199 s on 16 vCPUs (AMD EPYC)."]}